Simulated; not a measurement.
{"formula": "Na2CaNpBr8", "space_group": "P2/m", "property": "band gap", "method": {"name": "HSE06, without phonons or spin–orbit coupling", "program": "dft", "known_error": "We have no test on such magnets, and in our tests on four magnetic dioxides of actinides HSE06 missed the measured gap by 0.3 eV on average."}, "notes": ["Spin–orbit coupling, which is left out, splits a partly filled f shell, and may change this gap markedly.", "Coordinates of k are in the reciprocal axes of the conventional cell.", "The remaining notes are on the crystal's structure and ground state.", "A partly filled 5f shell has several states in r²SCAN, and a calculation can end in one that is up to 0.1 eV per atom above the lowest, with another gap and another ranking of the magnetic orders.", "The ground state's moments on neptunium are the spins alone, without the orbital moments that spin–orbit coupling brings. The real moments on neptunium, and their order, may be quite different, or they may vanish.", "r²SCAN puts the filled 5f levels of neptunium too high and the empty ones too low, so the real gap may be much wider than r²SCAN's, as it was by 1.5 to 2 eV in our tests of three dioxides.", "r²SCAN+rVV10 can choose the wrong magnetic order, or give one to a crystal that really has none."], "caution": "The crystal's structure or ground state is in some doubt; see the notes after the results.", "structure": {"cell": {"a": 6.474, "b": 8.546, "c": 6.967, "beta": 92.57}, "sites": [["Na", "2i", 0, 0.2382, 0], ["Ca", "1g", 0.5, 0, 0.5], ["Np", "1h", 0.5, 0.5, 0.5], ["Br", "2m", 0.2459, 0, 0.1693], ["Br", "2n", 0.2549, 0.5, 0.1668], ["Br", "4o", 0.2603, 0.2649, 0.6532]], "relaxed_in": "r²SCAN+rVV10", "starting_structure": "a calculated one from the Alexandria database"}, "values": {"band_gap_eV": 2.35, "gap_type": "direct", "valence_top_at": "zone-boundary point k = (0.5, 0, 0)", "conduction_bottom_at": "zone-boundary point k = (0.5, 0, 0)", "least_direct_gap_eV": 2.35, "band_gap_with_spin_orbit_eV": null}, "ground_state": {"method": "r²SCAN+rVV10", "program": "dft", "energy_above_hull_meV_per_atom": 44, "band_gap_eV": 1.16, "band_gap_with_spin_orbit_eV": 1.32, "magnetic_order": "ferromagnetic", "kind_of_order_is_decided_in_this_method": false}, "notes_on_the_results": {"notes": ["Both edges belong to the majority spin.", "The conduction bands are as low at the zone-boundary point k = (0, 0, 0.5), to within 0.01 eV.", "HSE06 with spin–orbit coupling isn't set up here for magnets. The change that the coupling makes in r²SCAN+rVV10 would leave a gap of 2.51 eV, but what it does to this partly filled shell there needn't hold in HSE06.", "The remaining notes are on the crystal's structure and ground state.", "The magnetic order is undecided, since the lowest states are too close to rank with confidence.", "The gap depends on the order: in r²SCAN+rVV10 and on the same k-points, another state, with opposed spins and no net moment, has a gap that is 0.06 eV wider."]}, "run_times": {"this_property": ["HSE06 single point with band energies, 2 runs (12 atoms, 24 k-points, bands at 6 k-points, spin-polarised): 4.6 to 5.4 min each on 16 vCPUs (Intel Xeon).", "PBEsol+U single point, 3 runs (12 atoms, 8 k-points, spin-polarised): 9 to 70 s each on 4 vCPUs (Intel Xeon), summing to 1.8 min.", "PBEsol+U search for the lowest filling of the orbitals (12 atoms, 8 k-points, spin-polarised, light settings): 3.0 min on 4 vCPUs (Intel Xeon).", "Together these used 3.0 vCPU-hours."]}}